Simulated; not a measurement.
{"material": "amorphous Ge₃₄As₂₉Se₃₇", "nominal_atomic_percent": {"As": 29.0, "Ge": 34.0, "Se": 37.0}, "how_its_cells_were_made": "A learned potential (a NEP) cooled 6 melts of about 100 atoms (starting temperature 1200 K) at 0.7 K/ps, under 0.3 GPa, and another, PET-MAD, annealed them. VASP, in r²SCAN+rVV10 without spin, then relaxed each glass's atoms and volume at 0 K. The melts were cooled under a load, which was chosen to bring six trial glasses near their measured densities. So fast a quench leaves more disorder than a real glass has, and the composition may really crystallise or unmix.", "cells": 6, "density": {"method": "The volume that VASP's r²SCAN+rVV10 gave after the learned potential's quench.", "known_error": "It was about 4% under the measured density in 32 chalcogenide glasses and films.", "g_per_cm3": 4.7}, "thermal_conductivity": {"method": "Calculated by the harmonic theory of Allen and Feldman, in r²SCAN+rVV10 without spin, by our plane-wave PAW DFT code. That relaxed each cell's atoms again at its volume, to 0.003 eV/Å, and found its force constants by perturbation theory, at 300 eV and Γ. They were interpolated to 4×4×4 wavevectors, with the long-ranged forces of the Born charges. Those forces are left out in cells 3 and 5, where the filled and empty levels at that k-point, which may be a defect's, lie within 0.5 eV, and the levels there are smeared by 0.05 eV. A mode's diffusivity sums its couplings to the others by the heat flux, and we gave that sum's delta function a Gaussian's standard deviation of 0.43 to 0.46 meV, which is four spacings of the lower half of the modes. The modes have Bose–Einstein statistics, and the structure is frozen at every temperature. Anharmonicity, the long free paths of sound waves, any electrons' heat and a film's interfaces are left out.", "known_error": "It usually reads low, and it failed its check on changes. For about 35 chalcogenide glasses and films at room temperature, it gave a median of about 0.75 of the measured value, and 0.6 to 1.15 for eight in ten. Most bulk selenides read about 0.7, as did Ge₂Sb₂Te₅, the best-measured film, while one laboratory's films and two Te-rich glasses mostly read high. It followed the changes among bulk Ge–Ga–Se glasses, but among like tellurides it did worse than assuming none. Other temperatures are unchecked, and many such glasses soften or crystallise below 600 K.", "numerical_tests": "In tests on about ten chalcogenide cells, another k-point moved the value at 300 K by up to 4%, and the recommended 500 eV by about 1% at most. Leaving out the Born charges' forces lowered it by 2 to 6%. VASP's force constants, with our own sum, gave 7% more in one cell. Twice the atoms moved GeSe₂'s by −1 ± 3%.", "at_300_k_w_per_m_k": 0.186, "its_standard_error_over_the_cells": 0.005, "by_cell_at_300_k_w_per_m_k": {"1": 0.196, "2": 0.168, "3": 0.2, "4": 0.19, "5": 0.182, "6": 0.182}, "thermal_diffusivity_at_300_k_mm2_per_s": 0.127, "by_temperature_w_per_m_k": {"100 K": 0.165, "150 K": 0.177, "200 K": 0.182, "250 K": 0.185, "300 K": 0.186, "400 K": 0.188, "500 K": 0.189, "600 K": 0.189}}, "minimum_thermal_conductivity": {"method": "Cahill and Pohl's formula, for comparison, with the speeds of sound from Voigt's averages of VASP's r²SCAN+rVV10 elastic constants. For those a learned potential proposed how the ions follow a strain.", "known_error": "It reads high. For about 35 chalcogenides, the value at 300 K was a median 1.3 times the measured one, and 1.1 to 2.1 for eight in ten. Such cells' Young's moduli average about 14% under the measured ones, so the speeds are probably a little low.", "longitudinal_and_transverse_speeds_km_per_s": [2.84, 1.61], "at_300_k_w_per_m_k": 0.37, "at_high_temperature_w_per_m_k": 0.38}, "thermodynamics": {"method": "Our harmonic sums over the same r²SCAN+rVV10 modes of our DFT code, at constant volume.", "known_error": "They weren't checked against measurements. They leave out anharmonicity, expansion, the glass transition and the configurational entropy.", "heat_capacity_j_per_g_k": {"100 K": 0.222, "150 K": 0.27, "200 K": 0.293, "250 K": 0.305, "300 K": 0.312, "400 K": 0.32, "500 K": 0.323, "600 K": 0.325}, "vibrational_entropy_at_300_k_j_per_k_and_mole_of_atoms": 38.6, "zero_point_energy_mev_per_atom": 28.1}, "vibrations": {"method": "Our sums over the same harmonic r²SCAN+rVV10 modes and Allen–Feldman diffusivities of our DFT code, with the cells pooled. A participation ratio is 1 where all atoms share a mode's energy equally.", "known_error": "They weren't checked against measurements. In four cells of various glasses, VASP's wavenumbers agreed within about 5 cm⁻¹ (root mean square). So small a cell describes the lowest band poorly, and overstates a localised mode's participation ratio.", "columns": ["per cent of the modes", "their mean diffusivity in mm²/s", "per cent of the conductivity at 300 K", "their mean participation ratio at Γ", "per cent of the infrared intensity at Γ, by the Born charges of cells 1, 2, 4 and 6"], "by_wavenumber_per_cm": {"0 to 20": [1.0, 0.825, 6.9, 0.3, 0.3], "20 to 40": [5.7, 0.365, 17.4, 0.43, 1.0], "40 to 60": [9.0, 0.266, 19.9, 0.46, 2.4], "60 to 80": [11.0, 0.207, 18.8, 0.48, 3.4], "80 to 100": [10.4, 0.163, 13.9, 0.5, 3.7], "100 to 120": [8.5, 0.125, 8.7, 0.46, 3.9], "120 to 140": [5.6, 0.077, 3.5, 0.34, 4.5], "140 to 160": [3.5, 0.038, 1.1, 0.19, 5.3], "160 to 180": [4.7, 0.039, 1.4, 0.19, 6.5], "180 to 200": [5.7, 0.033, 1.5, 0.18, 9.4], "200 to 220": [5.9, 0.023, 1.0, 0.14, 9.5], "220 to 240": [8.0, 0.029, 1.8, 0.18, 12.8], "240 to 260": [9.0, 0.035, 2.3, 0.21, 17.2], "260 to 280": [7.0, 0.024, 1.2, 0.15, 11.0], "280 to 300": [4.2, 0.02, 0.6, 0.11, 7.3], "300 to 320": [0.8, 0.004, 0.0, 0.04, 1.6], "320 to 340": [0.1, 0.0, 0.0, 0.04, 0.1]}}, "dielectric_response": {"method": "Perturbation theory in r²SCAN+rVV10 by our DFT code, on one shifted k-point, with the ions' part from the harmonic modes at Γ. One soft mode can dominate that part in a cell, so these are medians over cells 1, 2, 4 and 6.", "known_error": "These weren't checked against measurements, and defect levels in a quenched cell's gap can inflate them. In 99 chalcogenide cells the electronic constant was a median 6% above that of a method in VASP, and the static one 9%. In cells 1, 2, 4 and 6, the program warned that the k-points may be too few for this response.", "electronic_dielectric_constant": 11.1, "static_dielectric_constant": 15.9, "mean_born_charges_e": {"As": -0.11, "Ge": 2.0, "Se": -1.73}}, "run_times": ["r²SCAN+rVV10 relaxation, perturbation theory with a field and Allen–Feldman sums in our DFT code, 4 runs (97 to 103 atoms): 775 to 1,053 s each on 16 vCPUs (AMD EPYC).", "r²SCAN+rVV10 relaxation, perturbation theory and Allen–Feldman sums in our DFT code, 2 runs (97 atoms): 714 to 760 s each on 16 vCPUs (AMD EPYC)."]}